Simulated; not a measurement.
{"formula": "Rh2VGa", "space_group": "P4/mmm", "property": "relaxed structure and formation energy", "method": {"name": "r²SCAN", "program": "dft", "known_error": "On magnetic metals in our tests, it missed measured formation enthalpies by 0.08 eV per atom and volumes by 2% on average. Its competing phases and elements may have used any of our builds. Put on one zero, their energies agreed within 0.13 meV per atom in nine of ten, but about one magnetic run in fifty ended in another state."}, "notes": ["A learned potential took the relaxation's first steps, and DFT finished it. No distortion of lower symmetry was looked for, except any that an order of spins or orbitals brings, so the crystal may be unstable against one.", "The hull is built from a list of measured and predicted phases of these elements, in the same method. Most of those were relaxed by a learned potential and then loosely by DFT, which in a few left the potential's cell as it was.", "In our tests the cohesive energies of 22 transition metals missed by 0.4 eV per atom on average, and a compound carries its elements' errors in proportion.", "The states at the Fermi level are averaged over about 0.1 eV.", "The formation energy is relative to fcc Rh, bcc V and α-Ga.", "A non-collinear magnetic order, of which none was calculated, may be lower.", "r²SCAN can give a metal moments that are too large, or that the real one lacks, and can choose the wrong order."], "caution": "Some of these results are doubtful; see the notes after them.", "values": {"formation_energy_eV_per_atom": -0.595, "energy_above_hull_meV_per_atom": 27, "cohesive_energy_eV_per_atom": 5.19, "band_gap_eV": 0.0, "states_at_fermi_level_per_eV_per_atom": 0.44, "unenhanced_sommerfeld_coefficient_mJ_per_K2_per_mol_of_atoms": 1.04, "density_g_per_cm3": 10.0, "volume_Å3_per_atom": 13.56, "magnetic_order": "antiferromagnetic", "kind_of_order_is_decided_in_this_method": true, "net_moment_μB_per_formula_unit": 0.0, "dimensions_of_bonding": 3, "is_polar": false, "nearest_neighbours_Å": {"Rh–Ga": 2.6, "Rh–V": 2.65}, "neighbours": {"Rh": "4 Ga at 2.60 Å, 4 V at 2.65 Å and 4 Rh at 2.83 Å [cuboctahedron]", "V": "8 Rh at 2.65 Å and 4 V at 2.83 Å [cuboctahedron]", "Ga": "8 Rh at 2.60 Å and 4 Ga at 2.83 Å [cuboctahedron]"}, "shortest_distances_of_other_pairs_Å": {"V–Ga": 3.39}, "lowest_mixture_of_other_formulas": [{"formula": "V5Rh6Ga", "space_group": "Immm", "share_of_atoms": 0.6, "formation_energy_eV_per_atom": -0.504, "structure_is_from": "Alexandria"}, {"formula": "RhGa", "space_group": "Pm-3m", "share_of_atoms": 0.4, "formation_energy_eV_per_atom": -0.727, "structure_is_from": "the Materials Project"}], "energy_above_that_mixture_meV_per_atom": -2}, "structure": {"cell": {"a": 2.828, "c": 6.782}, "sites": [["Rh", "2g", 0, 0, 0.2554], ["V", "1c", 0.5, 0.5, 0], ["Ga", "1d", 0.5, 0.5, 0.5]], "relaxed_in": "r²SCAN", "before_relaxation": {"source": "a calculated one from the Alexandria database", "space_group": "P4/mmm", "cell": {"a": 2.832, "c": 6.919}, "sites": [["Rh", "2g", 0, 0, 0.2534], ["V", "1c", 0.5, 0.5, 0], ["Ga", "1d", 0.5, 0.5, 0.5]]}}, "notes_on_the_results": {"notes": ["The crystal lies 27 meV per atom above another structure of this formula, one from OQMD in space group I4/mmm. That structure has a formation energy of −0.622 eV per atom and 13.6 Å³ per atom, and is listed with 4 atoms in its primitive cell. On its own mesh of k-points, that structure's gap is zero in r²SCAN.", "In its magnetic order, a distortion shifts atoms by up to 0.04 Å, which is averaged out in the structure that is given."]}, "run_times": {"relaxation_and_ground_state": ["The learned potential PET-OMat, first guess at the structure, which DFT may not use (4 atoms): 9 s on 4 vCPUs (AMD EPYC).", "r²SCAN single point, 13 runs: from 5 s (4 atoms, 192 k-points, spin-polarised) to 20 s (8 atoms, 400 k-points, spin-polarised, light settings) on 4 vCPUs (Intel Xeon), summing to 2.5 min.", "r²SCAN single point, 9 runs (spin-polarised): from 13 s (16 atoms, 150 k-points, light settings) to 1.9 min (16 atoms, 1,152 k-points) on 16 vCPUs (Intel Xeon), summing to 5.5 min.", "r²SCAN relaxation (4 atoms, 726 k-points, spin-polarised, 6 steps): 17 s on 4 vCPUs (Intel Xeon).", "r²SCAN relaxation, 7 runs (spin-polarised): from 13 s (16 atoms, 168 k-points, 6 steps) to 3.9 min (16 atoms, 1,152 k-points, 6 steps) on 16 vCPUs, summing to 7.5 min.", "r²SCAN single point (8 atoms, 294 k-points, spin-polarised, light settings): 2.2 min on 4 vCPUs (Intel Xeon).", "r²SCAN single point with band energies (16 atoms, 1,152 k-points, bands at 198 k-points, spin-polarised): 95 s on 16 vCPUs (Intel Xeon).", "Together these used 4.2 vCPU-hours."]}}